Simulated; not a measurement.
{"formula": "TiPd6Al", "space_group": "P4/mmm", "property": "plasma frequency and Fermi velocity", "method": {"name": "r²SCAN", "program": "The DFT code and BoltzTraP2 26.3.1", "known_error": "In our tests on 28 metals, its plasma frequencies missed the measured ones by 13% in the median and were mostly too high, most of all in the magnets Fe and FeSn, at 1.7 and 2.6 times the measured."}, "notes": ["BoltzTraP2 interpolated the bands from 175 irreducible k-points. The sums over the Fermi surface are at 300 K, without spin–orbit coupling. The plasma frequency is Drude's, unscreened. All electrons are taken to have one mean free path λ, which isn't calculated. Correlations that make electrons heavier are left out."], "values": {"plasma_frequency_eV": 3.26, "rms_fermi_velocity_1e5_m_per_s": 3.73, "resistivity_times_mean_free_path_1e-16_ohm_m2": 20.4, "lowest_plasma_frequency_eV": 2.76, "highest_plasma_frequency_eV": 3.48, "resistivity_times_mean_free_path_along_best_axis_1e-16_ohm_m2": 19.0, "resistivity_times_mean_free_path_along_worst_axis_1e-16_ohm_m2": 23.9}, "structure": {"cell": {"a": 3.895, "c": 7.714}, "sites": [["Ti", "1a", 0, 0, 0], ["Pd", "1c", 0.5, 0.5, 0], ["Pd", "1d", 0.5, 0.5, 0.5], ["Pd", "4i", 0, 0.5, 0.2498], ["Al", "1b", 0, 0, 0.5]], "relaxed_in": "r²SCAN", "starting_structure": "a calculated one from the Alexandria database"}, "ground_state": {"method": "r²SCAN", "program": "dft", "energy_above_hull_meV_per_atom": 0, "magnetic_order": "none"}, "notes_on_the_results": {"notes": ["The plasma frequency is 3.48 eV in the ab plane and 2.76 along c, with a root mean square of 3.26. On their own k-mesh, these sums have 0.43 states per eV and atom at the Fermi level.", "The resistivity times λ is 19.0 × 10⁻¹⁶ Ω m² in the ab plane and 23.9 along c, with a harmonic mean of 20.4."]}, "run_times": {"this_property": ["r²SCAN single point with band energies, 2 runs (8 atoms, 384 k-points): 15 s (bands at 72 k-points) and 17 s (bands at 175 k-points) on 4 vCPUs (AMD EPYC).", "r²SCAN single point with band energies (8 atoms, 384 k-points, bands at 320 k-points): 13 s on 16 vCPUs (AMD EPYC).", "BoltzTraP2, band interpolation and Boltzmann transport, 2 runs (8 atoms, 8 bands): 4 s (72 irreducible k-points) and 5 s (175 irreducible k-points) on 4 vCPUs (Intel Xeon).", "Together these used 6.2 vCPU-minutes."]}}